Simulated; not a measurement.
{"material": "Zn(0001) on Li₂SiO₃(100) (lithium metasilicate structure)", "family": "metal films on oxides and halides", "design": {"metal": "Zn(0001)", "substrate": "Li2SiO3(100)"}, "interface": "Zn(0001) on Li₂SiO₃(100) (lithium metasilicate structure)", "metal_structure": "hcp", "model": "A clean film on a clean face, at 0 K. It is strained to a common cell with at least six of its atoms to a layer, and never to a smaller one or a multiple of that, even where the two lattices match, so it usually meets the face at many different sites. The work of adhesion is the work to part them, or twice the metal's surface energy if that is less. The contact angle follows from it by the Young–Dupré equation.", "method": "r²SCAN+rVV10 with PAW at 450 eV, in the DFT code. The learned potential PET-MAD searched for the face's reconstruction and the film's placing, and DFT relaxed the lowest that it found, with the ceramic's lower half held and the film's outer layers rigid. There is no dipole correction. Each material's crystal and surface energy, and an insulator's band edges, were calculated once beforehand, and aren't among this design's timed runs.", "check_against_measurements": {"summary": "The work of adhesion was compared with published wetting, mostly read at second hand (Harding 1970, Ogino 1973, Li 1992, Gladkikh 2015, and others). Nearly all is of liquid drops, whose works were divided by 0.78, the median ratio of the liquids' measured tensions to the calculated surface energies. On 46 pairs, changes were 0.73 J/m² off, against 0.84 for predicting none, but changes of substrate alone were no better than predicting none, and Fe, Co and Ni on silica came out about 1 J/m² too low. So the least change is supported only for a change of metal. A single contact angle, fitted to all pairs, does better, at 0.60. Pairs that reacted in the laboratory were left out, though some are allowed here, such as Ti on MgO. The angle was not scored, and the height and the barrier are unchecked. Three pairs that were found later, on Y₂O₃ and BaTiO₃, were missed by 0.4 to 0.6 J/m², and leave those figures nearly as they are. Only 16 of the listed crystals were compared, so the rest are unchecked, as are films of Sb, Bi and compounds.", "properties": {"work of adhesion": {"bar": "missed, with an error in a change of 0.73 J/m² where at most 0.45 was allowed, and 73% of signs right where 80% were needed", "least_change_taken_as_resolved": "0.8 J/m²"}}, "failed": {"a work of adhesion's change between two substrates": "an error in a change of 0.68 J/m², against a bar of 0.45 and 0.60 for predicting no change"}}, "work_of_adhesion_J_per_m2": 0.44, "work_to_part_J_per_m2": 0.44, "work_to_part_before_sides_relax_J_per_m2": 0.7, "work_to_part_by_PET_MAD_J_per_m2": 0.38, "given_back_as_sides_relax_J_per_m2": {"film": 0.2, "ceramic": 0.06}, "contact_angle_degrees": 104, "metal_surface_energy_J_per_m2": 0.58, "ceramic_surface_energy_mean_of_both_faces_J_per_m2": 0.81, "first_layer_above_highest_ceramic_atom_angstrom": 2.45, "first_layer_to_nearest_ceramic_atom": {"Zn–Li": {"least_angstrom": 2.67, "mean_angstrom": 2.96, "film_atoms": 13, "film_atoms_near_the_least": 9, "near_means_within_angstrom": 0.35}, "Zn–O": {"least_angstrom": 2.2, "mean_angstrom": 3.12, "film_atoms": 13, "film_atoms_near_the_least": 3, "near_means_within_angstrom": 0.35}, "Zn–Si": {"least_angstrom": 3.51, "mean_angstrom": 4.32, "film_atoms": 13, "film_atoms_near_the_least": 4, "near_means_within_angstrom": 0.35}}, "in_the_top_angstrom_of_a_cell_of_the_bare_face": "2 Li and 2 O", "area_angstrom2": 74.5, "film_principal_strains": [0.0275, -0.0601], "angle_as_laid_between_film_shortest_in_plane_bond_and_face_shortest_repeat_degrees": 9.3, "k_mesh": [4, 3, 1], "electron_barrier_with_HSE06_edges_eV": 3.0, "ceramic_HSE06_gap_on_its_mesh_eV": 7.23, "barrier_range_over_the_middle_atoms_eV": 0.27, "barrier_definition": "The bulk's HSE06 conduction edge, lined up on the electrostatic potential at the slab's middle atoms, less the slab's r²SCAN+rVV10 Fermi level. The range is the span of those atoms' line-ups. That span is between single sites of a thin, relaxed slab, and isn't the mean's error. In 173 test designs the innermost atoms alone moved the mean by at most about 0.25 eV.", "bulk_HSE06_and_r2SCAN_edges_seconds_on_16_CPUs": 12, "crystals": ["Li₂SiO₃ is indexed in Cmc21, with a = 9.319 Å, b = 5.339 Å, c = 4.650 Å, as DFT relaxed it. It started from the Crystallography Open Database's entry 1572506, which PET-MAD relaxed first."], "structure_relaxed_by_PET_MAD": {"cell_angstrom": [[-5.339, 4.65, 0.0], [-5.339, -9.301, 0.0], [0.0, 0.0, 28.694]], "elements": ["Li", "Li", "Li", "Li", "Li", "Li", "O", "O", "O", "O", "O", "O", "Si", "Si", "Si", "Si", "Si", "Si", "O", "O", "O", "O", "O", "O", "O", "O", "O", "O", "O", "O", "Li", "Li", "Li", "Li", "Li", "Li", "Li", "Li", "Li", "Li", "Li", "Li", "O", "O", "O", "O", "O", "O", "Si", "Si", "Si", "Si", "Si", "Si", "O", "O", "O", "O", "O", "O", "O", "O", "O", "O", "O", "O", "Li", "Li", "Li", "Li", "Li", "Li", "Zn", "Zn", "Zn", "Zn", "Zn", "Zn", "Zn", "Zn", "Zn", "Zn", "Zn", "Zn", "Zn", "Zn", "Zn", "Zn", "Zn", "Zn", "Zn", "Zn", "Zn", "Zn", "Zn", "Zn", "Zn", "Zn", "Zn", "Zn", "Zn", "Zn", "Zn", "Zn", "Zn", "Zn", "Zn", "Zn", "Zn", "Zn", "Zn", "Zn", "Zn", "Zn", "Zn", "Zn", "Zn", "Zn", "Zn", "Zn", "Zn", "Zn", "Zn", "Zn"], "positions_angstrom": [[-4.538, -6.996, 5.5], [-4.538, 2.305, 5.5], [-4.538, -2.346, 5.5], [-6.14, -4.671, 5.5], [-0.801, -0.02, 5.5], [-6.14, -0.02, 5.5], [-9.691, -4.212, 5.651], [-4.352, 0.438, 5.651], [-4.352, -4.212, 5.651], [-6.327, -1.887, 5.651], [-6.327, -6.538, 5.651], [-6.327, 2.763, 5.651], [-7.082, -2.292, 6.988], [-7.082, -6.943, 6.988], [-1.743, -2.292, 6.988], [-8.936, -4.618, 6.988], [-3.597, 0.033, 6.988], [-3.597, -4.618, 6.988], [-7.385, -3.95, 6.983], [-2.046, 0.701, 6.983], [-7.385, 0.701, 6.983], [-8.633, -1.625, 6.983], [-8.633, -6.275, 6.983], [-3.294, -1.625, 6.983], [-6.351, -1.914, 8.359], [-6.351, -6.565, 8.359], [-6.351, 2.736, 8.359], [-9.667, -4.24, 8.359], [-4.328, 0.411, 8.359], [-4.328, -4.24, 8.359], [-6.178, -4.645, 8.622], [-0.838, 0.006, 8.622], [-6.178, 0.006, 8.622], [-4.501, -6.97, 8.622], [-4.501, 2.331, 8.622], [-4.501, -2.32, 8.622], [-7.174, -2.32, 10.017], [-7.184, -6.976, 10.02], [-1.854, -2.33, 10.02], [-8.838, -4.634, 10.025], [-3.509, -0.024, 10.017], [-3.513, -4.648, 10.032], [-6.985, -4.229, 10.278], [-1.662, 0.398, 10.34], [-7.002, 0.404, 10.371], [-9.017, -1.919, 10.358], [-3.694, 2.752, 10.359], [-3.71, -1.934, 10.291], [-4.445, -6.946, 11.696], [-4.432, 2.342, 11.704], [-4.404, -2.327, 11.67], [-6.283, -4.611, 11.652], [-0.928, 0.033, 11.701], [-6.243, 0.004, 11.71], [-10.065, -3.951, 11.727], [-4.705, 0.688, 11.706], [-4.723, -3.974, 11.7], [-5.952, -1.643, 11.731], [-5.989, -6.276, 11.667], [-5.971, 3.029, 11.751], [-9.083, -1.886, 13.085], [-3.685, 2.724, 13.075], [-3.592, -1.94, 12.974], [-7.081, -4.225, 12.969], [-1.698, 0.49, 13.035], [-6.957, 0.412, 13.094], [-8.838, -4.669, 13.316], [-3.494, -0.085, 13.214], [-3.496, -4.606, 13.318], [-7.217, -2.352, 13.282], [-7.174, -6.826, 13.181], [-1.828, -2.316, 13.274], [-8.9, 4.253, 15.962], [-6.368, 2.964, 16.089], [-9.383, 6.744, 15.124], [-10.914, 2.715, 16.008], [-8.54, 1.688, 15.824], [-11.42, 5.123, 15.133], [-10.472, 0.082, 15.974], [-8.035, -0.954, 16.161], [-12.505, -1.477, 16.032], [-9.931, -2.328, 15.106], [-12.866, 1.115, 15.872], [-12.0, -3.934, 15.153], [-9.682, -4.799, 16.054], [-10.095, 4.488, 18.384], [-7.674, 3.391, 18.494], [-10.523, 6.95, 18.483], [-12.201, 3.036, 18.533], [-9.717, 1.955, 18.407], [-7.15, 0.872, 17.904], [-11.766, 0.509, 18.35], [-9.29, -0.533, 18.526], [-13.821, -0.914, 18.493], [-11.393, -2.014, 18.481], [-8.971, -3.024, 18.065], [-8.063, 5.926, 17.738], [-10.988, -4.487, 18.351], [-8.668, 4.496, 20.824], [-6.204, 3.423, 20.824], [-9.079, 7.001, 20.824], [-10.722, 3.066, 20.824], [-8.258, 1.992, 20.824], [-11.133, 5.57, 20.824], [-10.311, 0.562, 20.824], [-7.847, -0.512, 20.824], [-12.365, -0.869, 20.824], [-9.901, -1.943, 20.824], [-12.776, 1.635, 20.824], [-11.954, -3.374, 20.824], [-9.49, -4.447, 20.824], [-10.174, 4.377, 23.194], [-7.71, 3.304, 23.194], [-10.585, 6.881, 23.194], [-12.228, 2.946, 23.194], [-9.764, 1.873, 23.194], [-7.299, 0.8, 23.194], [-11.817, 0.442, 23.194], [-9.353, -0.631, 23.194], [-13.871, -0.989, 23.194], [-11.407, -2.062, 23.194], [-8.942, -3.135, 23.194], [-8.121, 5.808, 23.194], [-10.996, -4.566, 23.194]]}, "structure_relaxed_by_DFT": {"cell_angstrom": [[-5.339, 4.65, 0.0], [-5.339, -9.301, 0.0], [0.0, 0.0, 28.694]], "elements": ["Li", "Li", "Li", "Li", "Li", "Li", "O", "O", "O", "O", "O", "O", "Si", "Si", "Si", "Si", "Si", "Si", "O", "O", "O", "O", "O", "O", "O", "O", "O", "O", "O", "O", "Li", "Li", "Li", "Li", "Li", "Li", "Li", "Li", "Li", "Li", "Li", "Li", "O", "O", "O", "O", "O", "O", "Si", "Si", "Si", "Si", "Si", "Si", "O", "O", "O", "O", "O", "O", "O", "O", "O", "O", "O", "O", "Li", "Li", "Li", "Li", "Li", "Li", "Zn", "Zn", "Zn", "Zn", "Zn", "Zn", "Zn", "Zn", "Zn", "Zn", "Zn", "Zn", "Zn", "Zn", "Zn", "Zn", "Zn", "Zn", "Zn", "Zn", "Zn", "Zn", "Zn", "Zn", "Zn", "Zn", "Zn", "Zn", "Zn", "Zn", "Zn", "Zn", "Zn", "Zn", "Zn", "Zn", "Zn", "Zn", "Zn", "Zn", "Zn", "Zn", "Zn", "Zn", "Zn", "Zn", "Zn", "Zn", "Zn", "Zn", "Zn", "Zn"], "positions_angstrom": [[-4.538, -6.996, 5.5], [-4.538, 2.305, 5.5], [-4.538, -2.346, 5.5], [-6.14, -4.671, 5.5], [-0.801, -0.02, 5.5], [-6.14, -0.02, 5.5], [-9.691, -4.212, 5.651], [-4.352, 0.438, 5.651], [-4.352, -4.212, 5.651], [-6.327, -1.887, 5.651], [-6.327, -6.538, 5.651], [-6.327, 2.763, 5.651], [-7.082, -2.292, 6.988], [-7.082, -6.943, 6.988], [-1.743, -2.292, 6.988], [-8.936, -4.618, 6.988], [-3.597, 0.033, 6.988], [-3.597, -4.618, 6.988], [-7.385, -3.95, 6.983], [-2.046, 0.701, 6.983], [-7.385, 0.701, 6.983], [-8.633, -1.625, 6.983], [-8.633, -6.275, 6.983], [-3.294, -1.625, 6.983], [-6.351, -1.914, 8.359], [-6.351, -6.565, 8.359], [-6.351, 2.736, 8.359], [-9.667, -4.24, 8.359], [-4.328, 0.411, 8.359], [-4.328, -4.24, 8.359], [-6.178, -4.645, 8.622], [-0.838, 0.006, 8.622], [-6.178, 0.006, 8.622], [-4.501, -6.97, 8.622], [-4.501, 2.331, 8.622], [-4.501, -2.32, 8.622], [-7.162, -2.299, 10.034], [-7.185, -6.958, 10.03], [-1.846, -2.307, 10.039], [-8.838, -4.614, 10.042], [-3.508, 0.002, 10.033], [-3.5, -4.626, 10.041], [-6.973, -4.215, 10.255], [-1.65, 0.413, 10.32], [-6.98, 0.422, 10.329], [-9.011, -1.902, 10.337], [-3.705, 2.765, 10.344], [-3.709, -1.914, 10.27], [-4.433, -6.921, 11.687], [-4.442, 2.369, 11.701], [-4.402, -2.287, 11.659], [-6.271, -4.584, 11.637], [-0.923, 0.066, 11.696], [-6.254, 0.031, 11.696], [-10.056, -3.926, 11.708], [-4.712, 0.717, 11.706], [-4.716, -3.939, 11.689], [-5.953, -1.619, 11.703], [-5.974, -6.247, 11.647], [-5.977, 3.06, 11.75], [-9.067, -1.859, 13.066], [-3.686, 2.768, 13.054], [-3.59, -1.875, 12.952], [-7.084, -4.2, 12.94], [-1.685, 0.561, 13.012], [-6.992, 0.433, 13.049], [-8.838, -4.619, 13.297], [-3.476, -0.032, 13.227], [-3.491, -4.584, 13.308], [-7.204, -2.323, 13.28], [-7.177, -6.798, 13.129], [-1.846, -2.338, 13.281], [-8.774, 4.381, 16.004], [-6.3, 3.142, 15.976], [-9.252, 6.849, 15.171], [-10.806, 2.818, 15.924], [-8.386, 1.763, 16.002], [-11.294, 5.293, 15.396], [-10.408, 0.24, 15.966], [-7.944, -0.805, 16.086], [-12.461, -1.266, 15.929], [-9.903, -2.199, 15.199], [-12.844, 1.316, 16.001], [-11.993, -3.746, 15.209], [-9.622, -4.668, 16.012], [-10.227, 4.249, 18.281], [-7.753, 3.155, 18.314], [-10.605, 6.734, 18.309], [-12.272, 2.778, 18.358], [-9.818, 1.731, 18.334], [-7.311, 0.649, 18.299], [-11.85, 0.263, 18.3], [-9.402, -0.785, 18.365], [-13.908, -1.144, 18.32], [-11.441, -2.229, 18.305], [-9.017, -3.276, 18.278], [-8.16, 5.684, 18.282], [-11.054, -4.708, 18.292], [-8.734, 4.313, 20.674], [-6.27, 3.24, 20.674], [-9.145, 6.817, 20.674], [-10.788, 2.882, 20.674], [-8.323, 1.809, 20.674], [-11.198, 5.386, 20.674], [-10.377, 0.378, 20.674], [-7.913, -0.696, 20.674], [-12.431, -1.053, 20.674], [-9.966, -2.126, 20.674], [-12.841, 1.451, 20.674], [-12.02, -3.557, 20.674], [-9.556, -4.63, 20.674], [-10.24, 4.193, 23.044], [-7.776, 3.12, 23.044], [-10.651, 6.698, 23.044], [-12.294, 2.762, 23.044], [-9.829, 1.689, 23.044], [-7.365, 0.616, 23.044], [-11.883, 0.258, 23.044], [-9.418, -0.815, 23.044], [-13.936, -1.172, 23.044], [-11.472, -2.246, 23.044], [-9.008, -3.319, 23.044], [-8.186, 5.624, 23.044], [-11.061, -4.75, 23.044]]}, "run_times": ["search of a film's placings with PET-MAD (124 atoms): 181 s on 16 vCPUs (AMD EPYC).", "r²SCAN+rVV10 relaxation of a slab, 5 runs (52 to 124 atoms): 51 to 658 s each on 16 vCPUs (AMD EPYC, Intel Xeon).", "r²SCAN+rVV10 levels of a slab (124 atoms): 59 s on 16 vCPUs (AMD EPYC)."]}